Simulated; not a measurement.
{"formula": "KY2AuTe4", "space_group": "Cmcm", "property": "Bader charges", "method": {"name": "r²SCAN+rVV10, with Bader's analysis of the density", "program": "our DFT code", "known_error": "In our tests on over 100 crystals, our DFT code's and VASP's mean charges of an element differed by 0.01 e in the median, and by about 0.3 e at most, in perchlorates, where our DFT code's match a calculation with all the electrons."}, "notes": ["Sites are numbered by element in the order of the structure's list, and are given only where an element's atoms differ by 0.05 e or more.", "A Bader charge is not an oxidation state: in a salt it's usually smaller, and in an alloy it also counts how the atoms share the space.", "Our own script averages the atoms' charges, and gives any maximum of the density on a bond between two like atoms of a non-metal or metalloid to those atoms.", "The values leave out spin–orbit coupling.", "The remaining notes are on the crystal's structure and ground state.", "Without spin–orbit coupling, a narrow gap in r²SCAN+rVV10 of a compound of Sb, Te, Hg or Tl can be too wide as well as too narrow.", "With spin–orbit coupling a gap in r²SCAN+rVV10 is usually too narrow, so it needn't be nearer the real one than the gap without."], "values": {"mean_charges_e": {"K": 0.8, "Y": 1.87, "Au": -0.42, "Te": -1.03}, "charges_of_unlike_sites_e": {"Te1": -1.31, "Te2": -0.7, "Te3": -1.05}, "mean_basin_volumes_Å3": {"K": 20.9, "Y": 16.6, "Au": 26.3, "Te": 43.0}}, "structure": {"cell": {"a": 4.392, "b": 14.817, "c": 15.521}, "sites": [["K", "4c", 0, 0.1283, 0.25], ["Y", "8f", 0, 0.3679, 0.0715], ["Au", "4c", 0, 0.8465, 0.25], ["Te", "4a", 0, 0, 0], ["Te", "4c", 0, 0.4555, 0.25], ["Te", "8f", 0, 0.2701, 0.6087]], "relaxed_in": "r²SCAN+rVV10", "starting_structure": "a calculated one from the Alexandria database"}, "ground_state": {"method": "r²SCAN+rVV10", "program": "our DFT code", "energy_above_hull_meV_per_atom": 43, "magnetic_order": "none"}, "run_times": {"this_property": ["Our DFT code, r²SCAN+rVV10 single point with Bader charges (16 atoms, 80 k-points): 20 s on 16 vCPUs (Intel Xeon)."]}}